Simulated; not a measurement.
{"formula": "As", "space_group": "Pm-3m", "property": "relaxed structure and formation energy", "method": {"name": "r²SCAN", "program": "dft", "known_error": "On elements in our tests, it missed measured volumes by 1.5% on average. Its competing phases and elements may have used one too. Put on one zero, their energies agreed within 0.13 meV per atom in nine of ten, but about one magnetic run in fifty ended in another state."}, "notes": ["A learned potential took the relaxation's first steps, and DFT finished it. No distortion of lower symmetry was looked for, except any that an order of spins or orbitals brings, so the crystal may be unstable against one.", "The hull is built from a list of measured and predicted phases of these elements, in the same method. Most of those were relaxed by a learned potential and then loosely by DFT, which in a few left the potential's cell as it was.", "The states at the Fermi level are averaged over about 0.1 eV.", "The relaxed crystal is itself among the listed phases, one from the Materials Project."], "values": {"formation_energy_eV_per_atom": 0.163, "energy_above_hull_meV_per_atom": 166, "cohesive_energy_eV_per_atom": 2.71, "band_gap_eV": 0.0, "states_at_fermi_level_per_eV_per_atom": 0.39, "unenhanced_sommerfeld_coefficient_mJ_per_K2_per_mol_of_atoms": 0.93, "density_g_per_cm3": 6.28, "volume_Å3_per_atom": 19.81, "magnetic_order": "none", "dimensions_of_bonding": 3, "is_polar": false, "nearest_neighbours_Å": {"As–As": 2.71}, "neighbours": {"As": "6 As at 2.71 Å"}}, "measured": ["Measured on As (R-3m): Sommerfeld coefficient 0.19 mJ/(K²·mol of atoms) (crystalline).", "Measured on As (R-3m): Sommerfeld coefficient 0.19 mJ/(K²·mol of atoms) (low-temperature calorimetry).", "Measured on As (Cmce): band gap 0.29 eV (quoted from a scanning tunnelling study).", "Measured on As (grey amorphous): band gap 1.2 eV (300 K).", "Measured on As (R-3m): cohesive energy 3.135 eV per atom (enthalpy of atomisation).", "Measured on As (R-3m): cohesive energy 285.3 kJ/mol.", "Measured on As (R-3m): cohesive energy 2.96 eV per atom (experimental).", "Measured on As (grey, R-3m): density 5.78 g/cm³ (293 K).", "Measured on As (gray, R-3m): density 5.78 g/cm³ (298 K).", "Measured on As (grey, R-3m): density 5.73 g/cm³ (293 K).", "Measured on As (yellow): formation enthalpy 15 kJ/mol, or 0.155 eV/atom (298 K, relative to grey As).", "Measured on As (yellow): formation enthalpy 15 kJ/mol, or 0.155 eV/atom (298 K).", "Measured on As (yellow): formation enthalpy 14.6 kJ/mol (relative to gray arsenic).", "Measured on As (R-3m): volume 21.30 Å³/atom (4 K, diffraction).", "Measured on As (R-3m): volume 21.33 Å³/atom (78 K, diffraction)."], "structure": {"cell": {"a": 2.706}, "sites": [["As", "1a", 0, 0, 0]], "relaxed_in": "r²SCAN", "before_relaxation": {"source": "a calculated one from the Open Quantum Materials Database", "space_group": "Pm-3m", "cell": {"a": 2.729}, "sites": [["As", "1a", 0, 0, 0]]}}, "notes_on_the_results": {"notes": ["The formation energy is relative to black As (not its usual form).", "The crystal lies 166 meV per atom above another structure of this formula, one from the Materials Project in space group R-3m, whose strongest bonds, judged by their lengths, form layers. That structure has a formation energy of −0.003 eV per atom and 28.2 Å³ per atom, and is listed with 2 atoms in its primitive cell. On its own mesh of k-points, that structure's gap is 0.5 eV in r²SCAN (a full calculation, which looks between those k-points, may find it up to 1 eV narrower, or closed). The Materials Project or the COD lists a sample in that space group.", "No moments survive from a start with parallel spins."]}, "run_times": {"relaxation_and_ground_state": ["r²SCAN single point (1 atom, 500 k-points, spin-polarised): 4 s on 4 vCPUs (AMD EPYC).", "r²SCAN relaxation, 2 runs (1 atom): 6 s (4,394 k-points, 4 steps) and 6 s (9,826 k-points, 2 steps) on 4 vCPUs (AMD EPYC).", "r²SCAN single point with band energies (1 atom, 2,000 k-points, bands at 338 k-points): 5 s on 4 vCPUs (AMD EPYC).", "Together these used 84 vCPU-seconds."]}}